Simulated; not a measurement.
{"formula": "Rb2BaPuO5", "space_group": "Immm", "property": "effective masses", "method": {"name": "r²SCAN without spin–orbit coupling or phonons, as the bare bands' conductivity masses, averaged over each edge's carriers at 300 K", "program": "The DFT code and BoltzTraP2 26.3.1"}, "notes": ["A carrier's mass is the harmonic mean over directions.", "The distance to the next band is the least at one k-point, among the states within 0.1 eV of the edge.", "The moments are held in their order, which a real crystal may have lost at 300 K. Another order, even of nearly the same energy, can halve or double a heavy mass.", "Values are capped at 50 mₑ. A heavier mass is only rough, and the interpolation's noise can make it far too light.", "In reality an actinide's 5f bands are much changed by spin–orbit coupling and by correlation, which are left out, so the figures for any edge that is made of them are only a rough guide.", "The remaining notes are on the crystal's structure and ground state.", "A partly filled 5f shell has several states in r²SCAN, and a calculation can end in one that is up to 0.1 eV per atom above the lowest, with another gap and another ranking of the magnetic orders.", "r²SCAN puts the filled 5f levels of plutonium too high and the empty ones too low, so the real gap may be much wider than r²SCAN's, as it was by 1.5 to 2 eV in our tests of three dioxides.", "r²SCAN can choose the wrong magnetic order, or give one to a crystal that really has none."], "caution": "Some of these results are doubtful; see the notes after them.", "values": {"electron_mass_mₑ": 7.1, "electron_masses_by_direction_mₑ": {"along a": 2.9, "along b": 13, "along c": "over 50"}, "electron_density_of_states_mass_mₑ": 9.4, "effective_density_of_conduction_states_at_300_K_per_cm3": 7.2e+20, "distance_to_the_next_conduction_band_of_its_spin_eV": 0.09, "hole_mass_mₑ": 13, "hole_masses_by_direction_mₑ": {"along b": 6.4, "along a": 15, "along c": "over 50"}, "hole_density_of_states_mass_mₑ": 11, "effective_density_of_valence_states_at_300_K_per_cm3": 9.6e+20, "distance_to_the_next_valence_band_of_its_spin_eV": 0.83}, "structure": {"cell": {"a": 4.278, "b": 6.071, "c": 13.32}, "sites": [["Rb", "4i", 0, 0, 0.2805], ["Ba", "2b", 0, 0.5, 0.5], ["Pu", "2d", 0.5, 0, 0.5], ["O", "2c", 0.5, 0.5, 0], ["O", "8l", 0, 0.2585, 0.104]], "relaxed_in": "r²SCAN", "starting_structure": "a calculated one from the Alexandria database"}, "ground_state": {"method": "r²SCAN", "program": "dft", "energy_above_hull_meV_per_atom": 17, "magnetic_order": "antiferromagnetic"}, "notes_on_the_results": {"notes": ["Electrons: 2.87 mₑ along a, 13.1 along b and 2700 along c, with a harmonic mean of 7.05. Their density-of-states mass, with all bands and valleys, is 9.37 mₑ. At the edge's own wavevector, the next band of its spin lies 0.17 eV higher. Among the states within 0.1 eV of the edge, that vertical distance falls to about 0.09 eV.", "Holes: 6.42 mₑ along b, 15.0 along a and 470 along c, with a harmonic mean of 13.4. Their density-of-states mass, with all bands and valleys, is 11.3 mₑ. At the edge's own wavevector, the next band of its spin lies 0.90 eV lower. Among the states within 0.1 eV of the edge, that vertical distance falls to about 0.83 eV.", "The gap of these bands, 0.89 eV, is well under HSE06's, 2.72, so their edges may be other states than the real ones, or have other shapes.", "The magnetic cell is twice as large as the crystal's primitive cell. That folds the bands, so the next band can be the same one, brought from another wavevector.", "The remaining notes are on the crystal's structure and ground state.", "The ground state's moments on plutonium are the spins alone, without the orbital moments that spin–orbit coupling brings. The real moments on plutonium, and their order, may be quite different, or they may vanish."], "on_the_method": {"known_error": "We have no test on magnets or on bands as narrow as its electrons' and holes', whose masses depend strongly on the functional, and whose real carriers often hop as small polarons."}}, "run_times": {"this_property": ["r²SCAN single point with band energies, 5 runs (18 atoms, 120 k-points, spin-polarised): from 24 s (bands at 1 k-point) to 76 s (bands at 320 k-points) on 16 vCPUs (Intel Xeon), summing to 4.5 min.", "BoltzTraP2, band interpolation and Boltzmann transport (18 atoms, 6 bands, 175 irreducible k-points): 2 s on 4 vCPUs (AMD EPYC).", "Together these used 72 vCPU-minutes."]}}